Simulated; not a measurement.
{"formula": "YIrSi2", "space_group": "Immm", "property": "electric field gradients and quadrupole couplings", "method": {"name": "r²SCAN", "program": "our DFT code", "known_error": "These runs use's own PAW data, which differ from the ground state's."}, "notes": ["The gradients are for atoms at rest. Vzz is the tensor's principal value of largest size. A coupling is the size of eQVzz/h, for the isotope's tabulated quadrupole moment Q (Stone, IAEA, INDC(NDS)-0833, 2021). A site's number counts its element's sites in the structure's order.", "Spin–orbit coupling is left out, which can move the gradients at and beside Ir. In our tests it moved some heavy elements' by next to nothing, and Bi's in Bi₂Se₃ by over half."], "caution": "Some of these results are doubtful; see the notes after them.", "values": {"sites": {"Y1": {"Vzz_1e21_V_per_m2": 7.06, "asymmetry": 0.62}, "Y2": {"Vzz_1e21_V_per_m2": -4.08, "asymmetry": 0.5}, "Ir": {"Vzz_1e21_V_per_m2": -17.4, "asymmetry": 0.58, "Vzz_axis": "at 38° to its shortest bond (to Si)", "isotope": "191Ir", "quadrupole_coupling_size_MHz": 343, "highest_NQR_line_MHz": 181}, "Si1": {"Vzz_1e21_V_per_m2": -6.26, "asymmetry": 0.42}, "Si2": {"Vzz_1e21_V_per_m2": -2.34, "asymmetry": 0.42}, "Si3": {"Vzz_1e21_V_per_m2": 4.7, "asymmetry": 0.18}}}, "structure": {"cell": {"a": 4.182, "b": 8.602, "c": 15.744}, "sites": [["Y", "4g", 0, 0.2431, 0], ["Y", "4i", 0, 0, 0.2058], ["Ir", "8l", 0, 0.2474, 0.3545], ["Si", "4i", 0, 0, 0.4226], ["Si", "4j", 0.5, 0, 0.0752], ["Si", "8l", 0, 0.3452, 0.201]], "relaxed_in": "r²SCAN", "starting_structure": "a calculated one, made by putting other elements into a structure from the Materials Project or the Crystallography Open Database and relaxing it with the learned potential PET-OMat"}, "ground_state": {"method": "r²SCAN", "program": "our DFT code", "energy_above_hull_meV_per_atom": 18, "magnetic_order": "none"}, "notes_on_the_results": {"notes": ["By Löwdin's projections in our DFT code, Ir's d orbitals hold 8.10 electrons, and dxy + dx²−y² − (dxz + dyz)/2 − dz² is −0.01, with z along the axis of Vzz. These counts move charge from anions to cations, so they compare only between sites with like neighbours, and to about 0.03 electron. A positive imbalance makes Vzz more positive, but uneven p orbitals, which aren't counted, often outweigh it.", "The gradient at Ir is less sure than the known error says.", "At Y1, Y2, Si1, Si2 and Si3, a coarser mesh of k-points may change the gradient by up to a quarter, or by 0.04 × 10²¹ V/m² where it is small.", "The remaining notes are on the crystal's structure and ground state.", "An estimate puts this formula's other structure higher. It rests on a stored DFT result in ABINIT's r²SCAN, shifted by a fit to the scale of our DFT code's r²SCAN. Only the shift depends on a structure that a learned potential relaxed."]}, "run_times": {"this_property": ["Our DFT code, r²SCAN single point with electric field gradients (16 atoms, 640 k-points): 67 s on 4 vCPUs (Intel Xeon).", "Our DFT code, r²SCAN single point with electric field gradients on a coarser k-mesh as a check (16 atoms, 384 k-points): 57 s on 4 vCPUs (Intel Xeon).", "Our DFT code, r²SCAN single point (16 atoms, 384 k-points): 15 s on 16 vCPUs (AMD EPYC).", "Together these used 12 vCPU-minutes."]}}